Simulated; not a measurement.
{"formula": "GaCrRhO6", "space_group": "P4_2nm", "property": "Bader charges", "method": {"name": "r²SCAN, with Bader's analysis of the density", "program": "our DFT code", "known_error": "In our tests on over 100 crystals, our DFT code's and VASP's mean charges of an element differed by 0.01 e in the median, and by about 0.3 e at most, in perchlorates, where our DFT code's match a calculation with all the electrons."}, "notes": ["A Bader charge is not an oxidation state: in a salt it's usually smaller, and in an alloy it also counts how the atoms share the space.", "Our own script averages the atoms' charges, and gives any maximum of the density on a bond between two like atoms of a non-metal or metalloid to those atoms.", "Electrons between the atoms, as in an electride, count as an atom's unless the density has a maximum there.", "The remaining notes are on the crystal's structure and ground state.", "Without a U, r²SCAN can turn an insulating oxide or halide with moments into a metal.", "r²SCAN can give a metal moments that are too large, or that the real one lacks, and can choose the wrong order."], "caution": "The crystal's structure or ground state is in some doubt; see the notes after the results.", "values": {"mean_charges_e": {"Ga": 2.04, "Cr": 2.14, "Rh": 1.79, "O": -1.0}, "mean_basin_volumes_Å3": {"Ga": 6.8, "Cr": 6.6, "Rh": 10.4, "O": 10.9}}, "structure": {"cell": {"a": 4.471, "c": 8.942}, "sites": [["Ga", "2a", 0, 0, 0], ["Cr", "2a", 0, 0, 0.3318], ["Rh", "2a", 0, 0, 0.6671], ["O", "4c", 0.1906, 0.1906, 0.4937], ["O", "4c", 0.1931, 0.1931, 0.1714], ["O", "4c", 0.2019, 0.2019, 0.834]], "relaxed_in": "r²SCAN", "starting_structure": "a calculated one from the Alexandria database"}, "ground_state": {"method": "r²SCAN", "program": "our DFT code", "energy_above_hull_meV_per_atom": 86, "magnetic_order": "ferrimagnetic"}, "notes_on_the_results": {"notes": ["The remaining notes are on the crystal's structure and ground state.", "The ground state leaves out spin–orbit coupling, which is strong on Rh, and can change or remove the moments, and with them the order and any gap."]}, "run_times": {"this_property": ["Our DFT code, r²SCAN single point with Bader charges (18 atoms, 486 k-points, spin-polarised): 34 s on 16 vCPUs (AMD EPYC)."]}}